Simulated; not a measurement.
{"formula": "C10H10Na2O8S2", "space_group": "P2_1/c", "property": "point defect", "of": {"defect": "N on O's site", "site": ["O", "4e", 0.1833, 0.6077, 0.8395]}, "method": {"name": "r²SCAN+rVV10 supercell at one k-point, searched from several starting structures in PBEsol, corrected for its size, and set against HSE06's band edges", "program": "VASP 6.6.1, with our DFT code for the band edges and the permittivity, and pydefect 0.10.1 for the correction", "known_error": "Twenty-four acceptors' levels were 0.26 eV from measured ones on average, and mostly too deep, and localised holes were up to 0.8 eV too deep; formation energies were 0.5 eV off for Schottky and Frenkel pairs, nearly all in halides, and a like calculation of neutral oxygen vacancies was 0.8 eV off."}, "notes": ["The remaining notes are on the crystal's structure and ground state.", "The gap in r²SCAN+rVV10 is typically 20 to 30% too narrow, by our tests."], "caution": "Some of these results are doubtful; see the notes after them.", "structure": {"cell": {"a": 11.388, "b": 5.481, "c": 10.557, "beta": 97.23}, "sites": [["Na", "4e", 0.0874, 0.0976, 0.1599], ["H", "4e", 0.1227, 0.1456, 0.8806], ["H", "4e", 0.1336, 0.5798, 0.2943], ["H", "4e", 0.3156, 0.237, 0.8662], ["H", "4e", 0.3201, 0.5635, 0.6419], ["H", "4e", 0.4674, -0.0196, 0.7919], ["C", "4e", 0.3529, 0.6298, 0.0273], ["C", "4e", 0.3865, 0.6787, 0.6076], ["C", "4e", 0.4077, 0.2232, 0.3968], ["C", "4e", 0.4385, 0.0247, 0.4802], ["C", "4e", 0.4929, 0.1326, 0.8545], ["O", "4e", 0.0922, 0.0752, 0.7979], ["O", "4e", 0.1351, 0.7354, 0.5424], ["O", "4e", 0.1745, 0.1692, 0.5173], ["O", "4e", 0.1833, 0.6077, 0.8395], ["S", "4e", 0.1994, 0.5813, 0.9792]], "relaxed_in": "r²SCAN+rVV10", "starting_structure": "a measured one from the Crystallography Open Database"}, "values": {"host_band_gap_eV": 3.75, "stable_charges": [1, 0, -1], "transition_levels": [{"charges": "+1/0", "above_valence_band_eV": null, "below_conduction_band_eV": null}, {"charges": "0/-1", "above_valence_band_eV": 2.95, "below_conduction_band_eV": 0.79, "kind": "hole localised at the defect"}], "formation_energy_with_fermi_level_at_valence_band_top_eV": {"+1": 2.18, "0": 2.35, "-1": 5.31}, "formation_energy_with_fermi_level_in_mid_gap_eV": 2.35, "growth_for_these_energies": {"chemical_potentials_from_elements_at_0_K_eV": {"N": -1.03, "O": -2.38}, "in_equilibrium_with": ["the phases into which the crystal would decompose, in its place", "N₂ gas at 1000 K and 1 bar", "solid H₂O from the Materials Project", "solid Na₂SO₄ from the Materials Project", "solid Na₂S·9H₂O"]}, "unpaired_electrons": {"+1": 0, "0": 1, "-1": 0}}, "ground_state": {"method": "r²SCAN+rVV10", "program": "our DFT code", "energy_above_hull_meV_per_atom": 147, "magnetic_order": "none"}, "notes_on_the_results": {"notes": ["Charges from +1 to −1 were calculated, in a supercell of 128 atoms whose images lie 11.0 Å apart. There, at one mean-value k-point, away from Γ, VASP relaxed twelve defect structures with PBEsol, and then, with r²SCAN+rVV10, the best at each charge that the defect held. A relaxation stops, often at its first step in the second functional, once it is predicted to gain under 4 meV more in the first or 8 meV in the second, and that gain is counted. One that runs out of steps may have up to 50 meV left. The size correction (after Kumagai and Oba) uses a static permittivity of 3.8 to 4.8 by axis. Of two sites it is on the one that is lowest at a charge of −1, by 0.10 eV in PBEsol. Its other charges were started only there, and on another site its levels may differ. Of the four sites that O has, only three were calculated.", "Aligned by the mean electrostatic potential, HSE06's valence-band top lies 0.34 eV below r²SCAN+rVV10's, and its conduction-band bottom 0.34 eV above r²SCAN+rVV10's, whose gap is 3.07 eV with the supercell's settings. Unless it is said below, a deep level stays put while those edges move, so its depth changes by that edge's shift.", "The level (+1/0) isn't settled, since if the localised hole comes out too deep, it comes out too near the valence band. The crossing (+1/−1) doesn't depend on that, and lies 1.56 eV above the valence-band top. At the level (0/−1) the hole is localised on and around one N (one with 1 C, 1 Na and 1 S neighbours). Its energy is taken from the orbital that it empties, in the distorted cell with that orbital filled, since r²SCAN would spread it out, and moves with the valence-band top from r²SCAN to HSE06. In our tests holes that spread this far over their neighbours came out 0.2 to 0.3 eV too deep in a cell of the usual size.", "At a charge of −1, it has 1 C at 1.37 Å and 1 S at 1.60 Å, where O had 1 S at 1.47 Å, and lies 2.4 Å off the site, and one O atom has moved 2.3 Å towards the defect's site. At a charge of +1, it has 1 C at 1.41 Å and 1 S at 1.51 Å, where O had 1 S at 1.47 Å, and lies 1.7 Å off the site, and one O atom has moved 1.9 Å off its site. At a charge of 0 the defect has the localised hole. 34% of its orbital is on one N, with 35% in all on two C and 6% on one O nearby. The N's bond to C, of 1.37 Å, shortens by 0.03 Å, its bond to S, of 1.60 Å, lengthens by 0.07 Å, and its bond to Na, of 2.46 Å, lengthens by 0.17 Å. Farther out, one O at 2.58 Å moves most, by 0.17 Å.", "By these energies the crystal can't form from H₂ and O₂ at 1000 K and 1 bar (−0.71 eV for H and −1.10 eV for O), so, of the growths that its competing phases allow, the one that needs the least of those gases is taken, whether or not it is the best. These energies put the crystal 147 meV per atom above its competing phases of other formulas, so it is taken as level with them, which narrows the chemical potentials' range or fixes them.", "The following capture's numbers are only for information, and aren't settled, since the carrier is loosely trapped, and in GaN such a one's emission came out 0.8 eV too low. At a charge of 0 the defect can capture an electron from the conduction-band bottom, which frees 0.79 eV. The atoms then move, by 1.9 amu^½ Å in mass-weighted distance, and give 0.44 eV to phonons, so the emission peaks at 0.35 eV. Of that relaxation, 0.21 eV is the correction for the cell's size, mostly for the ions' polarisation beyond it. The motion and its forces are only those within the cell. By the forces that set off that motion, the phonons' mean energy is 100 meV, and so the Huang–Rhys factor is 4.4. That makes the band 0.50 eV wide at half its height in the cold, and 0.51 eV at 300 K. The two states' parabolas cross 0.07 eV up, which is the classical barrier to capture without light. Any error in HSE06's gap passes into these energies.", "It didn't settle on every site, so a lower one may have been missed.", "By this method a hole also traps itself in the perfect crystal, by perhaps 0.25 eV, so no more than the rest of its depth binds it to the defect.", "These numbers aren't settled, and are only for information. Counted from the valence-band top, the runs put the level (+1/0) at 0.17 eV.", "No growth is in equilibrium with so unstable a crystal. Its own atoms' chemical potentials are on average 0.15 eV higher than those that are used, and one element's may be many times that, which would shift the formation energies, but not the levels.", "At a charge of −1 it has moved so far that it is really an interstitial beside a vacancy. Only the nearest neighbours are listed, so longer bonds may be left out. HSE06 often makes so wide a gap too narrow, by a few tenths of an eV or, in the widest, by over 2 eV, so levels may lie further from one edge or both than is given, and one just inside the true gap may be missed. The edges' error also passes into the formation energies of charged states, and of those with a shallow or localised carrier.", "The remaining notes are on the crystal's structure and ground state.", "Its volume ends 5% smaller than in the measured structure from which it began."]}, "run_times": {"this_property": ["Our DFT code, r²SCAN single point, 2 runs (64 atoms): 9 s (16 k-points) and 17 s (72 k-points) on 16 vCPUs (AMD EPYC).", "Our DFT code, r²SCAN single point with band energies, 3 runs (64 atoms): from 10 s (36 k-points, bands at 4 k-points) to 37 s (16 k-points, bands at 67 k-points) on 16 vCPUs (AMD EPYC), summing to 62 s.", "Our DFT code, HSE06 single point with band energies (64 atoms, 8 k-points, bands at 1 k-point): 1.8 min on 32 vCPUs (Intel Xeon).", "Our DFT code, r²SCAN DFPT Γ-point phonons, permittivity and Born charges with their ground state (64 atoms, 16 k-points, further k-points of its own for the field's response): 2.8 min on 16 vCPUs (AMD EPYC).", "pydefect, finite-size charge corrections, 34 runs: 2 to 4 s each on 4 vCPUs, summing to 82 s.", "Its runs, timed or not, include those on the perfect crystal, and any on an element, but not those behind its hull of competing phases."]}}